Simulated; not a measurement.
{"formula": "Ba3TiMoO8", "space_group": "R3m", "property": "lattice thermal conductivity", "of": {"temperature_K": 300}, "method": {"name": "harmonic phonons by finite displacements in r²SCAN", "program": "Our DFT code for the forces and phonopy 4.13 for the interpolation, with our own scripts for the force constants and sums", "known_error": "In our tests of r²SCAN, 11 of 136 crystals with a measured structure had an imaginary mode, and in 7 crystals whose lowest mode was at 20i to 73i cm⁻¹, VASP's lay within 9 cm⁻¹ of it."}, "notes": ["The remaining notes are on the crystal's structure and ground state.", "In a wide-gap oxide of Ti, V, Nb, Ta, Mo or W, the gap in r²SCAN is typically 0 to 15% below the measured edge of absorption, by our tests."], "caution": "Some of these results are doubtful; see the notes after them.", "structure": {"cell": {"a": 5.944, "c": 21.41}, "sites": [["Ba", "3a", 0, 0, 0], ["Ba", "3a", 0, 0, 0.1879], ["Ba", "3a", 0, 0, 0.4036], ["Ti", "3a", 0, 0, 0.7929], ["Mo", "3a", 0, 0, 0.6058], ["O", "3a", 0, 0, 0.5238], ["O", "3a", 0, 0, 0.8774], ["O", "9b", 0.1649, 0.8351, 0.7623], ["O", "9b", 0.1705, 0.8295, 0.2991]], "relaxed_in": "r²SCAN", "starting_structure": "a calculated one from the Alexandria database"}, "values": {"conductivity_W_per_m_K": null}, "ground_state": {"method": "r²SCAN", "program": "our DFT code", "energy_above_hull_meV_per_atom": 21, "magnetic_order": "none"}, "notes_on_the_results": {"notes": ["No conductivity was calculated, since the Boltzmann equation needs every phonon to be real.", "There are imaginary modes at 4 of the 4 wavevectors that were calculated. The lowest calculated mode is 90i cm⁻¹ at Γ. It has 100% of its kinetic energy on O, and moves the atoms mostly perpendicular to c. O moves furthest. So the crystal would distort at 0 K, unless zero-point motion prevents it. Heat can make such a structure stable, which harmonic phonons can't show."]}, "run_times": {"this_property": ["Our DFT code, r²SCAN single point (13 atoms, 128 k-points): 13 s on 4 vCPUs (AMD EPYC).", "Our DFT code, r²SCAN single point, 81 runs: from 6 s (13 atoms, 128 k-points) to 27 s (26 atoms, 64 k-points) on 16 vCPUs (AMD EPYC), summing to 26 min.", "Our DFT code, r²SCAN DFPT permittivity and Born charges with their ground state (13 atoms, 50 k-points, further k-points of its own for the field's response): 13 s on 16 vCPUs (AMD EPYC).", "phonopy, phonon spectrum and thermal properties from given force constants (13 atoms): 5 s on 4 vCPUs (AMD EPYC).", "phonopy, phonon density of states from given force constants (13 atoms): 2 s on 4 vCPUs (AMD EPYC).", "Together these used 6.9 vCPU-hours."]}}